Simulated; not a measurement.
{"material": "amorphous SiO₂/largely crystalline HfO₂ with an oxide layer of 50% Li and 50% P", "family": "dipole layers between amorphous silica and largely crystalline hafnia", "design": {"dopant": "Li", "codopant": "P", "share": 50}, "added_cations_1e14_per_cm2": {"Li": 3.63, "P": 3.63}, "method": "Learned potentials made this structure. NEP89 quenched the two films, and PET-MAD relaxed them, and then, with every mass set to 25 u, melted the middle of the stack at 5000 K, held it at 3200 K for 4.5 ps, cooled it to 1400 K in 9 ps and then to 100 K, and relaxed it. r²SCAN at 500 eV (PAW, Γ point, dipole correction) then relaxed it for up to 12 steps, towards 0.12 eV/Å. Atoms tagged 0 stayed where the potentials put them, and those tagged 2 moved as one body. The undoped stacks' and crystalline oxides' values were calculated beforehand in the DFT code, with the same PAW files. A threshold shift is the vacuum step of a blank, which is the same stack with a layer of HfO₂, less this stack's. In trials with P alone, no chain of bonds joined the silica to the hafnia in 3 of 16 cells. The shift of such a cell is that of two separate faces with the oxide between them, and not of a bonded gate stack.", "check_against_measurements": "This method missed its check: for six elements, differences between mean shifts were 0.32 V off, where 0.25 was allowed and predicting no change gives 0.44. That supports a large change's direction, and not its size. The other quantities are unchecked. No measured shift was compared for Li. No measured shift was compared for P.", "limits": "There is no silicon channel, gate metal or fixed charge, and the layer was put at the interface by hand. The potentials have no explicit long-range electrostatics. PET-MAD's energies favour large dipoles more than r²SCAN's do, so it probably exaggerates differences between layers. The slab's free faces can set its gap. The melt's height is fixed by an assumed volume for each oxide, which the added thickness mostly repeats.", "note": "This is one small glass. Its step scatters from glass to glass by 0.6 to 1.2 V, depending on the layer, so only the mean of many is a prediction. A state's shares are as the DFT code divides it among the atoms, and another division would give other shares.", "zero_of_the_shifts": "The blank only adds HfO₂ to HfO₂, which should shift nothing, yet its vacuum step lies 0.26 ± 0.05 V from that of the stack with no layer, for an unknown cause. So the zero of these shifts is unsure by about that much, and those from the blank were mostly more negative than the measured ones.", "threshold_shift_of_all_cells_V": {"mean": -0.717, "standard_error": 0.1, "cells": 127, "mean_from_the_stack_with_no_layer": -0.445}, "r2SCAN": {"vacuum_step_hafnia_less_silica_eV": -1.446, "slab_gap_eV": 4.274, "highest_filled_state_shares": {"O": 0.93, "Si": 0.0, "Hf": 0.06, "P": 0.0, "Li": 0.0}, "lowest_empty_state_shares": {"O": 0.39, "Si": 0.0, "Hf": 0.6, "P": 0.0, "Li": 0.0}, "threshold_shift_V": -0.18, "largest_force_left_eV_per_angstrom": 1.164, "dopants": {"Li": {"effective_coordination_number": 3.5, "oxygen_bond_angstrom": 1.975, "share_of_its_oxygens_on_Si": 0.38, "share_of_its_oxygens_on_Hf": 0.54}, "P": {"effective_coordination_number": 3.89, "oxygen_bond_angstrom": 1.544, "share_of_its_oxygens_on_Si": 0.19, "share_of_its_oxygens_on_Hf": 0.69}}, "Si_O_Si_bridges": 46, "oxygens_on_one_Si": 5, "O_O_bonds": 0}, "structure_from_the_learned_potentials": {"cell_angstrom": [10.5, 10.5, 29.0], "elements": "O Si O O O O O O O O O O O Si Si Si O O Si Si O O O O Si Si O Si Si O Si O Si O O O O Si O Si Si O O O Si O O O O O Si O O O O O O O Si O Si O Si O O Si Si Si Si O O O O Hf O O O Hf O O O Hf O O Hf O O Hf Hf O O Hf O O O O Hf O O O O Hf Hf O Hf O Hf Hf O Hf O O O Hf O O Hf O O Hf O O O Hf Hf O Hf O O O O Hf Hf O O Hf O O O O O Hf O O P O O P P O Li O O Li O Li O O O O O Li O P", "tags": "10011000111011110011001000001110011011000111110101101001111000011100110012112122211122112221111112212122222121121222112122112111221221122111222111111111111111111111", "positions_angstrom": [[7.28, 9.218, 12.167], [8.002, 7.991, 6.146], [7.133, 3.147, 7.517], [8.009, 6.451, 9.531], [0.647, 4.245, 9.829], [8.863, 3.274, 5.61], [6.727, 7.056, 5.76], [1.797, 2.548, 8.596], [9.366, 7.586, 12.579], [4.03, 6.114, 12.16], [1.779, 6.396, 10.861], [3.029, 1.208, 6.682], [0.935, 5.385, 16.344], [5.946, 10.189, 11.982], [9.192, 3.371, 13.305], [3.01, 7.242, 11.511], [7.755, 9.486, 5.485], [6.931, 1.698, 5.261], [4.599, 4.799, 11.3], [2.978, 9.772, 13.244], [6.109, 5.636, 7.893], [7.339, 0.576, 7.621], [9.806, 10.218, 12.184], [2.779, 5.827, 8.498], [5.842, 5.8, 6.306], [6.678, 1.872, 8.388], [9.803, 2.257, 8.065], [6.895, 0.259, 6.062], [4.743, 8.975, 9.528], [3.59, 3.553, 16.351], [9.91, 6.359, 13.454], [10.271, 7.116, 8.278], [10.006, 3.238, 6.747], [1.839, 0.334, 12.648], [5.439, 3.529, 11.838], [5.298, 10.439, 6.064], [5.726, 5.516, 10.402], [6.71, 2.558, 11.533], [10.113, 4.796, 7.193], [2.876, 5.554, 6.898], [8.895, 7.682, 8.936], [6.965, 2.201, 9.95], [8.07, 3.161, 12.145], [5.491, 10.084, 10.435], [8.864, 8.951, 11.784], [10.352, 2.206, 13.084], [8.03, 8.326, 7.731], [3.282, 4.265, 10.51], [1.516, 6.285, 6.313], [4.697, 6.908, 15.599], [0.362, 0.971, 12.143], [4.183, 9.732, 8.23], [6.424, 1.176, 12.318], [0.881, 2.665, 6.098], [4.234, 6.1, 6.175], [9.101, 8.698, 10.188], [2.588, 8.246, 12.711], [3.59, 8.221, 10.367], [2.054, 5.127, 9.848], [3.01, 3.944, 6.705], [10.464, 6.344, 6.854], [6.355, 4.455, 5.49], [4.367, 0.51, 7.268], [8.652, 3.439, 14.81], [0.333, 1.61, 10.606], [6.415, 6.369, 9.265], [2.219, 2.569, 7.017], [7.271, 3.165, 5.905], [0.395, 2.65, 9.354], [5.819, 7.856, 9.159], [9.401, 7.14, 5.848], [5.075, 1.674, 8.17], [3.701, 9.945, 19.905], [9.09, 9.991, 23.311], [2.375, 10.204, 17.544], [0.376, 9.963, 19.478], [5.59, 8.527, 21.918], [9.012, 5.672, 19.576], [2.09, 0.75, 21.731], [2.091, 3.276, 21.92], [7.34, 0.784, 23.687], [7.211, 8.314, 18.256], [5.794, 3.025, 15.239], [8.957, 4.136, 17.85], [7.339, 7.409, 22.208], [3.838, 6.035, 23.679], [5.857, 6.627, 17.862], [4.1, 3.068, 18.254], [2.09, 9.992, 23.313], [3.841, 8.843, 23.739], [9.088, 0.745, 21.728], [5.466, 0.359, 19.611], [5.35, 9.312, 17.933], [7.334, 1.741, 20.03], [4.57, 9.927, 12.84], [7.213, 7.13, 19.979], [7.391, 3.577, 16.426], [3.84, 0.785, 23.683], [2.09, 8.526, 21.921], [9.068, 7.22, 18.206], [5.591, 6.002, 21.726], [2.238, 6.051, 19.685], [3.84, 2.16, 22.212], [9.09, 3.27, 21.923], [5.59, 4.744, 23.308], [7.337, 3.595, 23.738], [3.838, 7.411, 22.21], [0.204, 3.158, 18.436], [7.339, 8.843, 23.735], [4.057, 10.295, 16.581], [4.883, 1.231, 17.81], [0.341, 3.592, 23.738], [7.429, 4.644, 20.06], [5.591, 9.994, 23.311], [9.092, 8.522, 21.92], [0.337, 6.033, 23.688], [8.88, 0.567, 19.685], [3.966, 7.048, 20.161], [9.093, 5.994, 21.727], [2.148, 0.626, 19.508], [2.084, 5.999, 21.729], [3.84, 3.594, 23.738], [0.483, 4.77, 19.521], [0.337, 8.284, 18.394], [0.339, 7.405, 22.213], [9.38, 6.403, 15.052], [5.736, 5.519, 19.627], [2.934, 9.507, 14.859], [0.34, 8.842, 23.739], [7.339, 6.036, 23.679], [2.039, 2.358, 18.241], [2.09, 4.743, 23.311], [7.339, 2.158, 22.213], [0.318, 7.19, 20.107], [5.921, 3.892, 18.049], [0.34, 2.157, 22.212], [5.59, 3.277, 21.917], [2.12, 7.431, 18.292], [3.57, 3.494, 13.942], [0.149, 1.996, 20.08], [5.592, 0.751, 21.731], [9.09, 4.742, 23.312], [0.338, 0.782, 23.683], [7.275, 9.761, 19.72], [8.992, 0.582, 16.706], [6.955, 7.934, 16.189], [3.999, 1.332, 15.252], [6.032, 6.704, 16.251], [0.352, 6.561, 15.618], [3.721, 4.689, 19.374], [2.338, 4.434, 15.178], [6.803, 5.446, 15.866], [9.972, 0.254, 15.641], [1.143, 9.821, 15.73], [8.716, 9.808, 17.632], [3.334, 7.436, 14.511], [9.666, 1.444, 17.865], [0.504, 7.937, 16.259], [7.715, 1.361, 16.431], [0.974, 6.605, 14.119], [9.816, 4.869, 12.892], [3.8, 8.363, 18.878], [3.926, 1.956, 20.067], [4.278, 2.862, 15.099]]}, "structure_after_r2SCAN": {"cell_angstrom": [10.5, 10.5, 29.0], "elements": "O Si O O O O O O O O O O O Si Si Si O O Si Si O O O O Si Si O Si Si O Si O Si O O O O Si O Si Si O O O Si O O O O O Si O O O O O O O Si O Si O Si O O Si Si Si Si O O O O Hf O O O Hf O O O Hf O O Hf O O Hf Hf O O Hf O O O O Hf O O O O Hf Hf O Hf O Hf Hf O Hf O O O Hf O O Hf O O Hf O O O Hf Hf O Hf O O O O Hf Hf O O Hf O O O O O Hf O O P O O P P O Li O O Li O Li O O O O O Li O P", "tags": "10011000111011110011001000001110011011000111110101101001111000011100110012112122211122112221111112212122222121121222112122112111221221122111222111111111111111111111", "positions_angstrom": [[7.286, 9.198, 12.104], [8.002, 7.991, 6.146], [7.133, 3.147, 7.517], [7.971, 6.48, 9.564], [0.616, 4.308, 9.765], [8.863, 3.274, 5.61], [6.727, 7.056, 5.76], [1.797, 2.548, 8.596], [9.507, 7.697, 12.404], [3.925, 6.229, 12.159], [1.731, 6.488, 10.802], [3.029, 1.208, 6.682], [0.574, 5.938, 16.561], [5.987, 10.215, 11.912], [9.238, 3.519, 13.136], [2.972, 7.337, 11.439], [7.755, 9.486, 5.485], [6.931, 1.698, 5.261], [4.482, 4.762, 11.446], [2.906, 9.954, 12.939], [6.109, 5.636, 7.893], [7.339, 0.576, 7.621], [9.736, 10.356, 12.12], [2.779, 5.827, 8.498], [5.842, 5.8, 6.306], [6.678, 1.872, 8.388], [9.803, 2.257, 8.065], [6.895, 0.259, 6.062], [4.796, 8.992, 9.497], [3.365, 4.102, 15.468], [9.975, 6.424, 13.233], [10.271, 7.116, 8.278], [10.006, 3.238, 6.747], [1.796, 0.504, 12.331], [5.502, 3.46, 11.607], [5.298, 10.439, 6.064], [5.572, 5.598, 10.47], [6.79, 2.537, 11.457], [10.113, 4.796, 7.193], [2.876, 5.554, 6.898], [8.895, 7.682, 8.936], [7.089, 2.114, 9.913], [8.121, 3.244, 12.012], [5.569, 10.12, 10.357], [8.874, 9.042, 11.688], [10.407, 2.364, 12.964], [8.03, 8.326, 7.731], [3.193, 4.302, 10.541], [1.516, 6.285, 6.313], [4.291, 7.128, 15.006], [0.284, 1.104, 11.996], [4.183, 9.732, 8.23], [6.549, 1.167, 12.289], [0.881, 2.665, 6.098], [4.234, 6.1, 6.175], [9.118, 8.791, 10.102], [2.456, 8.401, 12.573], [3.606, 8.299, 10.328], [2.027, 5.178, 9.839], [3.01, 3.944, 6.705], [10.464, 6.344, 6.854], [6.355, 4.455, 5.49], [4.367, 0.51, 7.268], [8.655, 3.761, 14.605], [0.197, 1.683, 10.492], [6.355, 6.347, 9.31], [2.219, 2.569, 7.017], [7.271, 3.165, 5.905], [0.369, 2.727, 9.291], [5.832, 7.861, 9.121], [9.401, 7.14, 5.848], [5.075, 1.674, 8.17], [3.284, 10.686, 19.271], [8.656, 10.679, 22.653], [1.984, 10.989, 16.907], [-0.019, 10.645, 18.875], [5.155, 9.216, 21.26], [8.554, 6.307, 18.979], [1.655, 1.439, 21.073], [1.656, 3.964, 21.261], [6.906, 1.473, 23.029], [6.807, 8.952, 17.601], [5.674, 3.509, 14.578], [8.518, 4.787, 17.364], [6.904, 8.097, 21.549], [3.404, 6.724, 23.02], [5.514, 7.212, 17.226], [3.658, 3.749, 17.514], [1.656, 10.681, 22.654], [3.407, 9.532, 23.08], [8.654, 1.433, 21.07], [5.072, 1.068, 18.986], [4.914, 9.919, 17.334], [6.92, 2.438, 19.376], [4.518, 10.035, 12.664], [6.746, 7.826, 19.34], [7.072, 4.143, 15.978], [3.406, 1.473, 23.024], [1.656, 9.214, 21.262], [8.62, 7.828, 17.574], [5.156, 6.69, 21.068], [1.777, 6.719, 19.004], [3.405, 2.848, 21.554], [8.655, 3.959, 21.264], [5.156, 5.433, 22.65], [6.902, 4.283, 23.079], [3.404, 8.1, 21.551], [-0.158, 3.942, 17.791], [6.904, 9.531, 23.076], [3.735, 10.958, 16.044], [4.531, 1.934, 17.17], [-0.093, 4.28, 23.079], [6.938, 5.327, 19.461], [5.156, 10.682, 22.653], [8.657, 9.21, 21.261], [-0.097, 6.721, 23.029], [8.484, 1.287, 19.017], [3.527, 7.686, 19.511], [8.659, 6.683, 21.068], [1.707, 1.364, 18.848], [1.65, 6.688, 21.07], [3.406, 4.283, 23.079], [-0.009, 5.375, 19.122], [-0.137, 8.974, 17.802], [-0.095, 8.094, 21.554], [9.271, 6.534, 14.756], [5.262, 6.199, 19.011], [2.703, 9.907, 14.553], [-0.094, 9.53, 23.081], [6.905, 6.724, 23.021], [1.641, 3.086, 17.532], [1.655, 5.432, 22.652], [6.904, 2.846, 21.555], [-0.134, 7.857, 19.446], [5.531, 4.495, 17.371], [-0.094, 2.845, 21.553], [5.155, 3.966, 21.259], [1.716, 8.232, 17.742], [3.708, 4.016, 13.072], [-0.215, 2.672, 19.416], [5.158, 1.44, 21.072], [8.656, 5.431, 22.653], [-0.097, 1.471, 23.025], [6.875, 10.457, 19.005], [8.646, 1.178, 16.143], [6.446, 8.522, 15.493], [3.791, 1.84, 14.47], [5.669, 7.194, 15.621], [0.121, 6.871, 15.48], [3.262, 5.401, 18.572], [3.0, 5.569, 13.897], [6.57, 5.999, 15.282], [9.564, 0.792, 15.038], [0.884, 10.704, 15.229], [8.482, 10.38, 17.08], [2.729, 8.04, 14.609], [9.354, 2.126, 17.204], [0.199, 8.38, 15.733], [7.28, 1.814, 15.97], [0.998, 6.576, 14.104], [9.925, 4.965, 12.63], [3.34, 9.074, 18.322], [3.519, 2.697, 19.375], [4.187, 3.33, 14.369]]}, "run_times": ["melt and quench of 2 cells with the learned potential PET-MAD, 64 runs (164 atoms): 2,331 to 5,961 s each on 4 vCPUs (AMD EPYC, Intel Xeon).", "r²SCAN relaxation, 128 runs (164 atoms): 110 to 1,378 s each on 16 vCPUs (AMD EPYC, Intel Xeon).", "HSE06 single point, 4 runs (164 atoms): 411 to 694 s each on 16 vCPUs (AMD EPYC, Intel Xeon)."]}